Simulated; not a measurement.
{"formula": "GdScSi", "space_group": "I4/mmm", "property": "orbital make-up of the electronic states", "method": {"name": "r²SCAN, with Löwdin's projections of the states", "program": "our DFT code", "known_error": "In our tests on 61 crystals, our DFT code and VASP agreed within 0.05 eV on a centre and 1 point on a share nine times in ten, but another choice of orbitals often changes a share by 10 to 60% of itself, and typically moves a centre by 0.1 eV, or by 0.3 for an early metal's d and 0.7 for a metal's p."}, "notes": ["Our DFT code projects the states on free atoms' orbitals, made orthogonal by Löwdin's method, and our own script averages over energy, so counts and shares are approximate.", "A shell's centre is the mean energy of the middle 80% of its filled states, over all its element's atoms, and its marks are the means around their 10% and 90% points. Its count includes its share of the bonds, so a formally empty shell has one too.", "r²SCAN puts Gd's filled 4f states about 3 eV too high, and its empty ones too low.", "Energies are from the Fermi level, and states are counted down to −12 eV, or −17 for Gd 5d, Sc 3d and Si 3p. A shell may have gaps between its marks, so its centre is a mean and needn't be a level. Weight in a distant band can pull a mark far out, and the centre too.", "Densities of states are of both spins, and are converged to about 5%, except beside narrow peaks and in dips. Those at the Fermi level are averaged over about 0.1 eV, so beside a steep edge they take in its tail.", "The rest of the states lies in shells that aren't named, such as most elements' outer s, or in no orbital, as between the atoms. Most metals' empty p shells aren't projected on, so their neighbours' counts and shares take in part of that weight.", "The d shells of Gd and Sc are wide enough to take in part of the neighbours' states, so their weight in the filled states and at the Fermi level can be too high.", "These states are calculated without spin–orbit coupling, which would split Gd 4f.", "The remaining notes are on the crystal's structure and ground state.", "r²SCAN can choose the wrong magnetic order in a metal."], "values": {"filled_shells": {"Gd 5d": {"electrons_per_atom": 2.2, "centre_eV": -1.74, "lower_mark_eV": -5.6, "upper_mark_eV": -0.4}, "Gd 4f": {"electrons_per_atom": 7.0, "centre_eV": -5.32, "lower_mark_eV": -5.4, "upper_mark_eV": -5.3}, "Sc 3d": {"electrons_per_atom": 1.8, "centre_eV": -1.58, "lower_mark_eV": -4.6, "upper_mark_eV": -0.3}, "Si 3p": {"electrons_per_atom": 3.3, "centre_eV": -2.09, "lower_mark_eV": -3.5, "upper_mark_eV": -1.0}}, "states_at_the_fermi_level_per_eV_per_atom": 0.45, "mean_states_per_eV_per_atom_in_ranges_from_the_fermi_level": {"−1.5 to 0 eV": 0.7, "−0.3 to 0 eV": 0.38, "0 to 0.3 eV": 0.48, "0 to 1.5 eV": 0.87}, "shares_at_the_fermi_level_percent": {"Sc 3d": 52, "Gd 5d": 32, "Si 3p": 7, "the rest": 9}, "states_at_the_fermi_level_per_eV_per_atom_of_its_element": {"Gd 5d": 0.43, "Gd 4f": 0.005, "Sc 3d": 0.71, "Si 3p": 0.094}}, "structure": {"cell": {"a": 4.225, "c": 15.597}, "sites": [["Gd", "4e", 0, 0, 0.1784], ["Sc", "4c", 0, 0.5, 0], ["Si", "4e", 0, 0, 0.3759]], "relaxed_in": "r²SCAN", "starting_structure": "a calculated one from the Materials Project"}, "ground_state": {"method": "r²SCAN", "program": "our DFT code", "energy_above_hull_meV_per_atom": 0, "magnetic_order": "ferromagnetic"}, "notes_on_the_results": {"notes": ["Within 1.5 eV of the Fermi level the density of states, per eV and atom and averaged over about 0.1 eV, is highest (1.44) at the lower end of that range. Within 1.5 eV of the Fermi level it is lowest (0.36) at −0.20 eV."]}, "run_times": {"this_property": ["Our DFT code, r²SCAN single point with density of states (6 atoms, 9×9×9 k-mesh, 16×16×16 k-mesh for the density of states, spin-polarised): 34 s on 16 vCPUs (AMD EPYC)."]}}